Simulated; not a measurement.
{"formula": "Zr3Cu4Sn2", "space_group": "P-62m", "property": "Bader charges", "method": {"name": "r²SCAN, with Bader's analysis of the density", "program": "our DFT code", "known_error": "In our tests on over 100 crystals, our DFT code's and VASP's mean charges of an element differed by 0.01 e in the median, and by about 0.3 e at most, in perchlorates, where our DFT code's match a calculation with all the electrons."}, "notes": ["Sites are numbered by element in the order of the structure's list, and are given only where an element's atoms differ by 0.05 e or more.", "A Bader charge is not an oxidation state: in a salt it's usually smaller, and in an alloy it also counts how the atoms share the space.", "Our own script averages the atoms' charges, and gives any maximum of the density on a bond between two like atoms of a non-metal or metalloid to those atoms.", "Electrons between the atoms, as in an electride, count as an atom's unless the density has a maximum there.", "The values leave out spin–orbit coupling."], "values": {"mean_charges_e": {"Zr": 1.42, "Cu": -0.49, "Sn": -1.15}, "charges_of_unlike_sites_e": {"Cu1": -0.71, "Cu2": -0.41}, "mean_basin_volumes_Å3": {"Zr": 15.8, "Cu": 15.4, "Sn": 25.0}}, "structure": {"cell": {"a": 6.593, "c": 4.223}, "sites": [["Zr", "3f", 0.394, 0, 0], ["Cu", "1a", 0, 0, 0], ["Cu", "3g", 0.7763, 0, 0.5], ["Sn", "2d", "1/3", "2/3", 0.5]], "relaxed_in": "r²SCAN", "starting_structure": "a calculated one from the Alexandria database"}, "ground_state": {"method": "r²SCAN", "program": "our DFT code", "energy_above_hull_meV_per_atom": 66, "magnetic_order": "none"}, "run_times": {"this_property": ["Our DFT code, r²SCAN single point with Bader charges (9 atoms, 768 k-points): 35 s on 4 vCPUs (AMD EPYC)."]}}